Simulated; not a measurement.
{"series": "Au through openings in monolayer 1H-MoTe₂", "what_changes": "the opening", "about": "These values are gathered from the members' own records, and the series may have further members that aren't given here. A pair of members is compared in the methods that have both. The methods disagree on it if two put it in opposite orders, each by more than any stated margin, and it's otherwise too close to tell if one is within that margin. Signs are counted likewise. A percentage is null where the mean size is within the margin. Agreement between methods doesn't show that they're right.", "quantities": [{"quantity": "the barrier for one neutral atom to pass through, from where it lands on the upper face (0 where it falls into the opening; a low one can hide a deep trap, as it leaves out the energy to get away), in eV", "methods_and_checks": ["Plane-wave PAW DFT in our DFT code, on a neutral, free-standing sheet. r²SCAN+rVV10 (in TaS₂ and NbS₂, rev-vdW-DF2) relaxed the minima and paths, which the learned potential PET-MAD-S 1.6 proposed, and the other functionals are single points at its structures. The barriers are unchecked, as we found no measured one for a metal's passage through a known opening. Against related measurements, mostly on supported sheets or bulk crystals, r²SCAN+rVV10 missed two of our marks. Taking a top under the free atom's energy plus 0.3 eV as passable, it gave 4 of 5 reported outcomes (3 of them inferred with DFT's help), but not the only one that was blocked, Au at bilayer silica. For K on graphene it gave a binding 46% (0.46 eV) stronger, and a height just over 7% lower, than those on graphite, against marks of 25% and 7%. It met our marks on 6 bond lengths in graphene's holes (1.2% off on average; 4 are EXAFS fits of N-doped carbon powders) and on adatoms' sites and magnetism (5 of 6 right, but not Co's site). The search can miss a lower path or minimum. A second one, with other random starts and twice the effort, moved 5 of 58 random cases' barriers by over 0.1 eV: one down by 0.4 eV (53%), and four up by 8 to 14%. Another learned potential led DFT to a barrier over 0.1 eV lower in 2 of 27 (by 4 to 5%), and to such a deeper minimum in 1 of 28 (by 7% of its binding). Cells about twice as large moved 10 barriers by 0.05 eV on average (1.5% of their mean, but 45% of the smallest), and their binding energies by up to 7%, though the cases that depend most on the k-mesh weren't among them. In 4 cases VASP, on the same structures, differed by up to 0.02 eV in the barrier (at most 8%) and up to 0.13 eV in the binding energy (29% of that one)."], "members": [{"member": "O in place of one Te of the upper face", "r²SCAN+rVV10": 1.48, "HSE06+rVV10": 1.29, "rev-vdW-DF2": 1.65, "RPBE": 1.92}, {"member": "no defect", "r²SCAN+rVV10": 1.95, "HSE06+rVV10": 1.73, "rev-vdW-DF2": 2.25, "RPBE": 2.45}, {"member": "one Mo vacancy", "note": "A trap lies on the path, out of which the atom has to climb about 2.5 eV in r²SCAN+rVV10, more than the barrier from above. In r²SCAN+rVV10 the opening holds the atom 2.9 eV more tightly than the perfect sheet does, so getting away costs more than passing.", "r²SCAN+rVV10": 0.55, "HSE06+rVV10": 0.56, "rev-vdW-DF2": 0.56, "RPBE": 0.58}, {"member": "one Te vacancy in the upper face", "note": "On the way from below the atom meets a trap, out of which it has to climb about 3.3 eV in r²SCAN+rVV10, more than the barrier from that side.", "r²SCAN+rVV10": 3.4, "HSE06+rVV10": 2.84, "rev-vdW-DF2": 3.74, "RPBE": 3.66}, {"member": "two Te vacancies, one in each face and as close as they can be", "note": "In r²SCAN+rVV10 the opening holds the atom 1.9 eV more tightly than the perfect sheet does, so getting away costs more than passing.", "r²SCAN+rVV10": 0.63, "HSE06+rVV10": 0.44, "rev-vdW-DF2": 0.76, "RPBE": 0.73}], "agreement": {"margin": 0.1, "all methods": {"on_each_member's_sign": {"agree": 5, "disagree": 0}, "on_each_pair's_order": {"agree": 9, "disagree": 1}}, "HSE06+rVV10 against r²SCAN+rVV10": {"on_each_member's_sign": {"agree": 5, "disagree": 0}, "on_each_pair's_order": {"agree": 9, "disagree": 0, "too_close_to_tell": 1}, "mean_difference": -0.23, "mean_absolute_difference_as_percent_of_the_mean_size": 14.6, "mean_absolute_difference_in_changes_between_members_as_percent_of_their_mean_size": 16.7}, "rev-vdW-DF2 against r²SCAN+rVV10": {"on_each_member's_sign": {"agree": 5, "disagree": 0}, "on_each_pair's_order": {"agree": 9, "disagree": 0, "too_close_to_tell": 1}, "mean_difference": 0.19, "mean_absolute_difference_as_percent_of_the_mean_size": 11.9, "mean_absolute_difference_in_changes_between_members_as_percent_of_their_mean_size": 11.8}, "RPBE against r²SCAN+rVV10": {"on_each_member's_sign": {"agree": 5, "disagree": 0}, "on_each_pair's_order": {"agree": 9, "disagree": 0, "too_close_to_tell": 1}, "mean_difference": 0.266, "mean_absolute_difference_as_percent_of_the_mean_size": 16.6, "mean_absolute_difference_in_changes_between_members_as_percent_of_their_mean_size": 18.2}}}, {"quantity": "the atom's binding energy in the deepest minimum that was found at the opening with the sheet's atoms in their places, from the free atom (positive where it binds), in eV", "methods_and_checks": ["Plane-wave PAW DFT in our DFT code, on a neutral, free-standing sheet. r²SCAN+rVV10 (in TaS₂ and NbS₂, rev-vdW-DF2) relaxed the minima and paths, which the learned potential PET-MAD-S 1.6 proposed, and the other functionals are single points at its structures. The barriers are unchecked, as we found no measured one for a metal's passage through a known opening. Against related measurements, mostly on supported sheets or bulk crystals, r²SCAN+rVV10 missed two of our marks. Taking a top under the free atom's energy plus 0.3 eV as passable, it gave 4 of 5 reported outcomes (3 of them inferred with DFT's help), but not the only one that was blocked, Au at bilayer silica. For K on graphene it gave a binding 46% (0.46 eV) stronger, and a height just over 7% lower, than those on graphite, against marks of 25% and 7%. It met our marks on 6 bond lengths in graphene's holes (1.2% off on average; 4 are EXAFS fits of N-doped carbon powders) and on adatoms' sites and magnetism (5 of 6 right, but not Co's site). The search can miss a lower path or minimum. A second one, with other random starts and twice the effort, moved 5 of 58 random cases' barriers by over 0.1 eV: one down by 0.4 eV (53%), and four up by 8 to 14%. Another learned potential led DFT to a barrier over 0.1 eV lower in 2 of 27 (by 4 to 5%), and to such a deeper minimum in 1 of 28 (by 7% of its binding). Cells about twice as large moved 10 barriers by 0.05 eV on average (1.5% of their mean, but 45% of the smallest), and their binding energies by up to 7%, though the cases that depend most on the k-mesh weren't among them. In 4 cases VASP, on the same structures, differed by up to 0.02 eV in the barrier (at most 8%) and up to 0.13 eV in the binding energy (29% of that one)."], "members": [{"member": "O in place of one Te of the upper face", "note": "In r²SCAN+rVV10 a minimum away from the opening lies 0.05 eV deeper.", "r²SCAN+rVV10": 1.39, "HSE06+rVV10": 1.23, "rev-vdW-DF2": 1.25, "RPBE": 0.64}, {"member": "no defect", "r²SCAN+rVV10": 1.39, "HSE06+rVV10": 1.25, "rev-vdW-DF2": 1.26, "RPBE": 0.64}, {"member": "one Mo vacancy", "r²SCAN+rVV10": 4.3, "HSE06+rVV10": 4.5, "rev-vdW-DF2": 3.77, "RPBE": 2.7}, {"member": "one Te vacancy in the upper face", "r²SCAN+rVV10": 3.94, "HSE06+rVV10": 3.98, "rev-vdW-DF2": 3.54, "RPBE": 2.53}, {"member": "two Te vacancies, one in each face and as close as they can be", "note": "In its deepest minimum the guest has taken the site of one Mo, which it has pushed 2.0 Å away. That minimum still counts, as that atom keeps at least half of its bonds.", "r²SCAN+rVV10": 3.28, "HSE06+rVV10": 3.54, "rev-vdW-DF2": 2.8, "RPBE": 1.74}], "agreement": {"margin": 0.1, "all methods": {"on_each_member's_sign": {"agree": 5, "disagree": 0}, "on_each_pair's_order": {"agree": 9, "disagree": 0, "too_close_to_tell": 1}}, "HSE06+rVV10 against r²SCAN+rVV10": {"on_each_member's_sign": {"agree": 5, "disagree": 0}, "on_each_pair's_order": {"agree": 9, "disagree": 0, "too_close_to_tell": 1}, "mean_difference": 0.04, "mean_absolute_difference_as_percent_of_the_mean_size": 5.6, "mean_absolute_difference_in_changes_between_members_as_percent_of_their_mean_size": 14.1}, "rev-vdW-DF2 against r²SCAN+rVV10": {"on_each_member's_sign": {"agree": 5, "disagree": 0}, "on_each_pair's_order": {"agree": 9, "disagree": 0, "too_close_to_tell": 1}, "mean_difference": -0.336, "mean_absolute_difference_as_percent_of_the_mean_size": 11.7, "mean_absolute_difference_in_changes_between_members_as_percent_of_their_mean_size": 13.6}, "RPBE against r²SCAN+rVV10": {"on_each_member's_sign": {"agree": 5, "disagree": 0}, "on_each_pair's_order": {"agree": 9, "disagree": 0, "too_close_to_tell": 1}, "mean_difference": -1.21, "mean_absolute_difference_as_percent_of_the_mean_size": 42.3, "mean_absolute_difference_in_changes_between_members_as_percent_of_their_mean_size": 29.7}}}]}